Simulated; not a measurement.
{"formula": "NaSrFeF6", "space_group": "P2_12_12_1", "property": "lattice thermal conductivity", "of": {"temperature_K": 600}, "method": {"name": "the phonons' Boltzmann equation with three-phonon, four-phonon and isotope scattering but none by spins, and wave-like tunnelling between branches, on forces from r²SCAN+U", "program": "The DFT code, phono3py 4.13 and FourPhonon 1.3, with our own scripts for the force constants", "known_error": "In our tests near 300 K, some in PBEsol, crystals that were too anharmonic for this method or had imaginary modes came out at 0.3 to 4 times the measured value."}, "notes": ["The forces are those of the ferromagnetic state that was calculated, at 0 K. Heat that the spins carry is left out, and so is their scattering of phonons. That scattering would lower the lattice's part, above all where the spins are disordered. In our test at 300 K, MnF₂, MnO and MnTe, and NiO and Fe₂O₃ with a U, came out at 0.7 to 1.4 times their measured conductivities, but Cr₂O₃ at 3.4 times.", "An element's sites are numbered in the order in which the structure lists them.", "Wavevectors q are in the reciprocal axes of the conventional cell.", "The remaining notes are on the crystal's structure and ground state.", "In our tests on five chlorides and bromides, the gap in r²SCAN with a U was up to 1.5 eV too narrow. We have tested no fluoride, whose gap may be several eV too narrow.", "r²SCAN+U can choose the wrong magnetic order, or give one to a crystal that really has none."], "caution": "Some of these results are doubtful; see the notes after them.", "structure": {"cell": {"a": 5.409, "b": 9.281, "c": 10.318}, "sites": [["Na", "4a", 0.0429, 0.1475, 0.0865], ["Sr", "4a", 0.005, 0.6863, 0.8206], ["Fe", "4a", 0.0424, 0.5016, 0.1249], ["F", "4a", 0.1415, 0.995, 0.5349], ["F", "4a", 0.1474, 0.8378, 0.3146], ["F", "4a", 0.2055, 0.1218, 0.2946], ["F", "4a", 0.2055, 0.6449, 0.5865], ["F", "4a", 0.2226, 0.6602, 0.0433], ["F", "4a", 0.2319, 0.5283, 0.2833]], "relaxed_in": "r²SCAN+U (U = 2.5 eV on Fe)", "starting_structure": "a measured one from the Crystallography Open Database"}, "values": {"conductivity_W_per_m_K": null}, "ground_state": {"method": "r²SCAN+U", "program": "dft", "energy_above_hull_meV_per_atom": 1, "magnetic_order": "ferromagnetic", "kind_of_order_is_decided_in_this_method": false}, "notes_on_the_results": {"notes": ["The conductivity isn't settled, since in displacements as large as thermal motion's at 600 K the cubic forces are 31.3% of the harmonic ones, and we trust force constants of the lattice at rest only up to 30%. The fitted force constants give no imaginary phonon.", "Its phonons' widths are on average 18.1% of their frequencies, counting none as over 100%, where we trust this perturbation theory only up to 8%. Without four-phonon scattering, whose calculated rates are unsure once they are so high, the mean width would be 11.6%. The solution itself came to 0.77 W/(m K), as a mean over directions. That and the figures below may be far off, and count as no values. In our tests, crystals that were too anharmonic mostly came out at 0.4 to 0.9 times their measured conductivities, but CuI at 4 times. The force constants were fitted to the forces in 70 randomly displaced supercells, with Born charges found by perturbation theory with PBEsol+U, on the crystal as relaxed in that, with a U of 3.5 eV on Fe.", "The conductivity is the same in every direction, to within 0.1%.", "The heat capacity is 2.77 MJ/(m³ K). In displacements as large as classical thermal motion's, the cubic forces are 31% of the harmonic ones. The strongest bonds set that figure, which says little of a loosely held atom. Over all the modes, most of which carry little heat, the phonons' widths are on average 18.1% of their frequencies, and would be 11.6% without four-phonon scattering. Four-phonon collisions make 35% of the scattering of those that carry the heat.", "Half of the heat is carried by phonons below 43 cm⁻¹, and nine tenths below 252, in a spectrum that reaches 567 and whose widest gap runs from 405 to 450. Half is carried by free paths of over 0.92 nm, in modes that hold 0.91% of the heat capacity. Half is carried by phonons that are faster than 1.6 km/s, and half by those that live longer than 0.63 ps. These medians follow whichever modes still carry the heat, so more scattering can raise them.", "By frequency, in steps of 50 cm⁻¹ from zero, the shares of the heat are 55, 21, 7, 4, 3, 1, 1, 1, 0 and 2%, with 4% above 500. By branch, counted from the lowest at each wavevector, the first 6 carry 16, 27, 12, 4, 2 and 2%, and the other 102 together 36%.", "These are the 8 modes with the largest shares of the heat on this mesh of 175 wavevectors, each with its number of equivalent wavevectors, its frequency, speed and lifetime, and their joint share: branch 1 at q = (0, 0, 1/5), ×2, 14 cm⁻¹, 2.2 km/s, 15 ps, 6.7%; branch 2 at q = (1/7, 0, 0), ×2, 24 cm⁻¹, 2.7 km/s, 5.2 ps, 5.5%; branch 2 at q = (0, 0, 1/5), ×2, 17 cm⁻¹, 2.5 km/s, 8.7 ps, 5.1%; branch 3 at q = (0, 0, 1/5), ×2, 29 cm⁻¹, 4.1 km/s, 2.5 ps, 4.1%; branch 2 at q = (0, 1/5, 0), ×2, 16 cm⁻¹, 2.1 km/s, 7.4 ps, 3.6%; branch 2 at q = (1/7, 1/5, 1/5), ×8, 28 cm⁻¹, 2.1 km/s, 1.7 ps, 2.8%; branch 2 at q = (1/7, 0, 1/5), ×4, 23 cm⁻¹, 2.0 km/s, 2.2 ps, 2.0%; branch 1 at q = (1/7, 1/5, 0), ×4, 22 cm⁻¹, 1.8 km/s, 2.3 ps, 1.6%. The modes nearest Γ also stand for the longer waves that the mesh misses, so their shares, and those of the lowest frequencies, depend on the mesh. The four-phonon rates are sampled at random, so the lifetime and share of a mode that is scattered mostly that way can be far off.", "It would be 12% higher without four-phonon scattering, the same with one isotope of each element, and the same by relaxation times, which treat every collision as resisting the flow. Tunnelling between modes gives 82% of it, or 0.63 W/(m K), which is left out of the shares of the heat above. Our own correction for the longest sound waves, which phono3py's mesh samples poorly, gives 3% of the conductivity. In grains of 100 nm, whose walls scatter every phonon, it is 0.77 W/(m K), or 100% as much. That includes 0.63 W/(m K) of tunnelling, which was calculated again with the walls' scattering added to the modes' widths. Of the heat in those grains, tunnelling aside, half is carried below 47 cm⁻¹ and nine tenths below 289, and the lowest three branches carry 52%. Tunnelling isn't calculated again for the mean values without four-phonon scattering and with one isotope of each element, but is held at 0.63 W/(m K).", "By the fitted force constants, the lowest optical mode at Γ is 39 cm⁻¹, with 66% of its kinetic energy on F (29% on F6 and 15% on F5), 17% on Fe and 11% on Sr; and the lowest mode of the waves that double the cell, at q = (0, 1/2, 0), is 19 cm⁻¹, with 59% of its kinetic energy on F (22% on F6 and 12% on F5), 21% on Sr and 14% on Fe. Under 40 cm⁻¹ the fit can be off by tens of cm⁻¹, and can hide a weak instability. A mode can be low because its atoms are heavy, so these shares needn't show which atom is held most loosely.", "At 600 K its phonons are strongly damped. Heat then also shifts their frequencies, which is left out, and can change the value by a third or more.", "A separate calculation of its harmonic spectrum, by frozen waves, found no imaginary mode at its own wavevectors.", "The remaining notes are on the crystal's structure and ground state.", "The magnetic order is undecided, since the lowest states are too close to rank with confidence.", "The gap depends on the order: in r²SCAN+U and on the same k-points, another state, with opposed spins and no net moment, has a gap that is 0.06 eV wider."]}, "run_times": {"this_property": ["Drawing of randomly displaced supercells: 4 s on 4 vCPUs (AMD EPYC).", "r²SCAN+U single point, 74 runs (spin-polarised): from 18 s (108 atoms, 4 k-points) to 3.1 min (180 atoms, 4 k-points) on 16 vCPUs, summing to 88 min.", "PBEsol+U single point (36 atoms, 24 k-points, spin-polarised): 53 s on 4 vCPUs (Intel Xeon).", "PBEsol+U single point (36 atoms, 72 k-points, spin-polarised): 19 s on 16 vCPUs (AMD EPYC).", "PBEsol+U relaxation (36 atoms, 24 k-points, spin-polarised, 6 steps): 18 s on 16 vCPUs (AMD EPYC).", "PBEsol+U single point with band energies, 2 runs (36 atoms, 72 k-points, spin-polarised): 45 s (bands at 11 k-points) and 49 s (bands at 59 k-points) on 16 vCPUs.", "PBEsol+U DFPT permittivity and Born charges with their ground state (36 atoms, 24 k-points, further k-points of its own for the field's response, spin-polarised): 43 s on 16 vCPUs (AMD EPYC).", "phono3py and FourPhonon, phonon Boltzmann transport with three-phonon scattering and randomly sampled four-phonon processes, after a fit of force constants to given forces (36 atoms, 175 three-phonon q-points): 13 min on 16 vCPUs (AMD EPYC).", "Together these used 28 vCPU-hours."]}}